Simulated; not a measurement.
{"formula": "Sr6InRu2O12", "space_group": "C2/m", "property": "relaxed structure and formation energy", "method": {"name": "r²SCAN", "program": "dft", "known_error": "On oxides and halides in our tests, it missed measured formation enthalpies by 0.07 eV per atom and volumes by 1% on average. Its competing phases and elements may have used any of our builds. Put on one zero, their energies agreed within 0.13 meV per atom in nine of ten, but about one magnetic run in fifty ended in another state."}, "notes": ["A learned potential took the relaxation's first steps, and DFT finished it. No distortion of lower symmetry was looked for, except any that an order of spins or orbitals brings, so the crystal may be unstable against one.", "The hull is built from a list of measured and predicted phases of these elements, in the same method. Most of those were relaxed by a learned potential and then loosely by DFT, which in a few left the potential's cell as it was.", "In our tests the cohesive energies of 22 transition metals missed by 0.4 eV per atom on average, and a compound carries its elements' errors in proportion.", "A label such as Sr1 counts that element's sites, in the structure's order.", "Our list of phases has no other structure of this formula, so none was compared.", "Without a U, r²SCAN can turn an insulating oxide or halide with moments into a metal.", "The calculation leaves out spin–orbit coupling, which is strong on Ru, and can change or remove the moments, and with them the order and any gap.", "r²SCAN can give a metal moments that are too large, or that the real one lacks, and can choose the wrong order."], "caution": "Some of these results are doubtful; see the notes after them.", "values": {"formation_energy_eV_per_atom": -2.418, "energy_above_hull_meV_per_atom": 0, "cohesive_energy_eV_per_atom": 5.27, "band_gap_eV": 0.0, "states_at_fermi_level_per_eV_per_atom": 0.22, "unenhanced_sommerfeld_coefficient_mJ_per_K2_per_mol_of_atoms": 0.51, "density_g_per_cm3": 5.7, "volume_Å3_per_atom": 14.35, "magnetic_order": "ferromagnetic", "kind_of_order_is_decided_in_this_method": false, "net_moment_μB_per_formula_unit": 5.0, "dimensions_of_bonding": 3, "is_polar": false, "nearest_neighbours_Å": {"Ru–O": 1.93, "In–O": 2.11, "Sr–O": 2.36}, "neighbours": {"Sr1": "9 O (1 at 2.36 and 8 at 2.66 to 2.97 Å)", "Sr2": "9 O at 2.48 to 2.84 Å", "Sr3": "9 O at 2.46 to 2.99 Å", "In": "6 O at 2.11 Å [InO₆ octahedron]", "Ru": "6 O (2 at 1.93, 3 at 1.98 and 1 at 2.00 Å) [RuO₆ octahedron]", "O1": "2 Ru at 1.98 Å (180° apart) and 4 Sr (2 at 2.67 and 2 at 2.71 Å)", "O2": "1 In at 2.11 Å and 5 Sr (1 at 2.36 and 4 at 2.73 to 2.97 Å)", "O3 and O4": "1 Ru at 1.98 to 2.00 Å and 5 Sr (1 at 2.46 to 2.48 and 4 at 2.77 to 2.99 Å)", "O5": "1 Ru at 1.93 Å, 1 In at 2.11 Å (Ru–O–In 178°) and 4 Sr at 2.66 to 2.71 Å"}, "shortest_distances_of_other_pairs_Å": {"Sr–Ru": 3.31, "Sr–In": 3.33, "Sr–Sr": 3.58, "Ru–Ru": 3.95}, "lowest_mixture_of_other_formulas": [{"formula": "Sr10InRu4O20", "space_group": "I4/m", "share_of_atoms": 0.556, "formation_energy_eV_per_atom": -2.393, "structure_is_by_analogy": true}, {"formula": "Sr4Ru2O9", "space_group": "P321", "share_of_atoms": 0.238, "formation_energy_eV_per_atom": -2.319, "structure_is_from": "the Materials Project"}, {"formula": "SrIn2O4", "space_group": "Pnma", "share_of_atoms": 0.111, "formation_energy_eV_per_atom": -2.242, "structure_is_from": "the Materials Project"}, {"formula": "SrO", "space_group": "Fm-3m", "share_of_atoms": 0.095, "formation_energy_eV_per_atom": -2.976, "structure_is_from": "the Materials Project"}], "energy_above_that_mixture_meV_per_atom": -5}, "structure": {"cell": {"a": 17.016, "b": 5.668, "c": 6.861, "beta": 114.34}, "sites": [["Sr", "4i", 0.1204, 0, 0.7147], ["Sr", "4i", 0.2128, 0, 0.2879], ["Sr", "4i", 0.4494, 0, 0.713], ["In", "2a", 0, 0, 0], ["Ru", "4i", 0.3316, 0, 0.0038], ["O", "4e", 0.25, 0.25, 0], ["O", "4i", 0.0616, 0, 0.337], ["O", "4i", 0.2799, 0, 0.6844], ["O", "4i", 0.3806, 0, 0.3197], ["O", "8j", 0.0866, 0.2628, -0.0073]], "relaxed_in": "r²SCAN", "before_relaxation": {"source": "a guess, made by putting other elements into another crystal's structure, and relaxing or resizing it with learned potentials", "space_group": "C2/m", "cell": {"a": 16.725, "b": 5.576, "c": 6.937, "beta": 113.65}, "sites": [["Sr", "4i", 0.1157, 0, 0.7079], ["Sr", "4i", 0.2132, 0, 0.2976], ["Sr", "4i", 0.4515, 0, 0.7094], ["In", "2a", 0, 0, 0], ["Ru", "4i", 0.3268, 0, 0.0009], ["O", "4e", 0.25, 0.25, 0], ["O", "4i", 0.0554, 0, 0.3331], ["O", "4i", 0.276, 0, 0.678], ["O", "4i", 0.3844, 0, 0.3231], ["O", "8j", 0.0898, 0.2644, 0.0007]]}}, "notes_on_the_results": {"notes": ["The states at the Fermi level are averaged over about 0.1 eV. Its bands overlap so little that this average may be what gives it most of them, so they and the Sommerfeld coefficient are only rough.", "Through its 9 O, Sr1 shares faces with 5 Sr, 1 In and 3 Ru, edges with 4 Sr, and corners with 8 Sr and 1 In. Through its 9 O, Sr2 shares faces with 5 Sr, 1 In and 3 Ru, edges with 4 Sr, and corners with 8 Sr and 1 Ru. Through its 9 O, Sr3 shares faces with 5 Sr, 2 In and 2 Ru, edges with 4 Sr, and corners with 8 Sr and 1 Ru. Through its 6 O, In shares faces with 8 Sr, and corners with 2 Sr and 4 Ru. Through its 6 O, Ru shares faces with 8 Sr, and corners with 2 Sr, 2 In and 2 Ru (Ru–O–Ru 180°).", "The formation energy is relative to fcc Sr (ferromagnetic in r²SCAN, unlike the real metal; the moments lower that metal by about 8 meV per Sr atom), tetragonal In, hcp Ru and O₂ molecules.", "The relaxed crystal is itself among the listed phases, one built by analogy with a form of Sr₆ZnRu₂O₁₂.", "The magnetic order is undecided, since the lowest states are too close to rank with confidence.", "It has no gap, as the valence and conduction bands overlap, by at least 0.17 eV."]}, "run_times": {"relaxation_and_ground_state": ["The learned potential PET-MAD, first guess at the structure, which DFT may not use (21 atoms): 11 s on 4 vCPUs (Intel Xeon).", "r²SCAN single point (21 atoms, 32 k-points, spin-polarised): 31 s on 4 vCPUs (AMD EPYC).", "r²SCAN single point, 28 runs: from 6 s (21 atoms, 100 k-points, light settings) to 86 s (21 atoms, 100 k-points, spin-polarised, light settings) on 16 vCPUs (AMD EPYC), summing to 12 min.", "r²SCAN relaxation, 5 runs: from 34 s (21 atoms, 144 k-points, 6 steps) to 2.5 min (42 atoms, 180 k-points, spin-polarised, 6 steps) on 16 vCPUs, summing to 6.3 min.", "r²SCAN single point with band energies, 5 runs (21 atoms, 315 k-points, spin-polarised): from 33 s (bands at 30 k-points) to 59 s (bands at 216 k-points) on 16 vCPUs (AMD EPYC), summing to 3.4 min.", "Together these used 6.0 vCPU-hours."]}}